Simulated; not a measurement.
{"formula": "GeS2", "space_group": "P4_2/nmc", "property": "point defect", "of": {"defect": "Cl on S's site"}, "method": {"name": "r²SCAN+rVV10 supercell at one k-point, searched from several starting structures in PBEsol, corrected for its size, and set against HSE06's band edges", "program": "VASP 6.6.1, with our DFT code for the band edges and the permittivity, and pydefect 0.10.1 for the correction"}, "notes": ["Charges from +1 to −1 were calculated, in a supercell of 48 atoms whose images lie 9.8 Å apart. There, at one mean-value k-point, away from Γ, VASP relaxed ten defect structures with PBEsol, and then, with r²SCAN+rVV10, the best at each charge that the defect held. A relaxation stops, often at its first step in the second functional, once it is predicted to gain under 4 meV more in the first or 8 meV in the second, and that gain is counted. One that runs out of steps may have up to 50 meV left. The size correction (after Kumagai and Oba) uses a static permittivity of 5.2 to 10.1 by axis.", "Only the nearest neighbours are listed, so longer bonds may be left out.", "The remaining notes are on the crystal's structure and ground state.", "A real form can lie above another if it is made at high pressure or temperature. DFT can also misrank two forms, as r²SCAN puts rutile above anatase, and hcp Co above bcc.", "The gap in r²SCAN+rVV10 is typically 20 to 30% too narrow, by our tests."], "caution": "The crystal's structure or ground state is in some doubt; see the notes after the results.", "values": {"host_band_gap_eV": 2.26, "stable_charges": [1, 0, -1], "transition_levels": [{"charges": "+1/0", "above_valence_band_eV": 1.33, "below_conduction_band_eV": 0.93}, {"charges": "0/-1", "above_valence_band_eV": 1.62, "below_conduction_band_eV": 0.64}], "formation_energy_with_fermi_level_at_valence_band_top_eV": {"+1": -0.03, "0": 1.3, "-1": 2.93}, "formation_energy_with_fermi_level_in_mid_gap_eV": 1.1, "growth_for_these_energies": {"favours_the_defect": "most", "chemical_potentials_from_elements_at_0_K_eV": {"Cl": -1.5, "S": -0.56}, "in_equilibrium_with": ["elemental Ge", "solid Ge₂S₃Cl₂ (structure by analogy)"]}, "unpaired_electrons": {"+1": 0, "0": 1, "-1": 0}, "capture_of_a_carrier": {"charge_before": 0, "captures": "hole", "zero_phonon_line_eV": 1.33, "relaxation_energy_eV": 0.83, "mean_phonon_energy_meV": 24, "huang_rhys_factor": 33.9, "classical_barrier_to_nonradiative_capture_eV": 0.08, "emission_peak_if_radiative_eV": 0.51, "emission_width_at_300_K_eV": 0.51}}, "structure": {"origin_choice": 2, "cell": {"a": 3.476, "c": 11.006}, "sites": [["Ge", "2a", 0.75, 0.25, 0.75], ["S", "4d", 0.25, 0.25, 0.1221]], "relaxed_in": "r²SCAN+rVV10", "starting_structure": "a calculated one from the Materials Project"}, "ground_state": {"method": "r²SCAN+rVV10", "program": "our DFT code", "energy_above_hull_meV_per_atom": 26, "magnetic_order": "none"}, "notes_on_the_results": {"notes": ["Aligned by the mean electrostatic potential, HSE06's valence-band top lies 0.46 eV below r²SCAN+rVV10's, and its conduction-band bottom 0.25 eV above r²SCAN+rVV10's, whose gap is 1.56 eV with the supercell's settings. Unless it is said below, a deep level stays put while those edges move, so its depth changes by that edge's shift.", "At a charge of +1, it has 2 Ge at 2.36 to 2.40 Å, where S had 2 Ge at 2.24 Å. At a charge of 0, with one unpaired electron and 39% of the atoms' spin on one Ge, it has 1 Ge at 2.20 Å, where S had 2 Ge at 2.24 Å (of which 1 Ge is now 2.80 Å away), and lies 0.5 Å off the site. At a charge of −1, it has 1 Ge at 2.18 Å, where S had 2 Ge at 2.24 Å (of which 1 Ge is now 2.96 Å away), and lies 0.7 Å off the site.", "At a charge of 0 the defect can capture a hole from the valence-band top, which frees 1.33 eV. The atoms then move, by 5.6 amu^½ Å in mass-weighted distance, and give 0.83 eV to phonons, so the emission peaks at 0.51 eV. Of that relaxation, 0.08 eV is the correction for the cell's size, mostly for the ions' polarisation beyond it. The motion and its forces are only those within the cell. By the forces that set off that motion, the phonons' mean energy is 24 meV, and so the Huang–Rhys factor is 34. That makes the band 0.34 eV wide at half its height in the cold, and 0.51 eV at 300 K. The two states' parabolas cross 0.08 eV up, which is the classical barrier to capture without light. Any error in HSE06's gap passes into these energies. Stiff modes rule the phonons' mean energy, so the Huang–Rhys factor is a lower bound. In our tests in GaN, this method's emission peaks were 0.15 to 0.9 eV too low.", "Cl₂ is taken as no richer than at 1000 K and 1 bar, and all else is at 0 K. With the Fermi level less than 0.03 eV above the valence-band top its energy is below zero, so it would form until it had pushed the Fermi level back.", "The remaining notes are on the crystal's structure and ground state.", "The crystal lies 26 meV per atom above another structure of this formula, a measured one (COD 1528803) in space group I-42d, whose strongest bonds, judged by their lengths, form a three-dimensional network."], "on_the_method": {"known_error": "Twenty donors' levels were 0.15 eV from measured ones on average, but the seven deeper than 0.1 eV were 0.4 off and the worst 1.4; formation energies were 0.5 eV off for Schottky and Frenkel pairs, nearly all in halides, and a like calculation of neutral oxygen vacancies was 0.8 eV off."}}, "run_times": {"this_property": ["Our DFT code, r²SCAN single point, 2 runs (6 atoms): 6 s (64 k-points) and 7 s (288 k-points) on 4 vCPUs (AMD EPYC).", "Our DFT code, r²SCAN single point with band energies, 2 runs (6 atoms, 64 k-points): 7 s (bands at 21 k-points) and 8 s (bands at 67 k-points) on 4 vCPUs (AMD EPYC).", "Our DFT code, HSE06 single point with band energies (6 atoms, 98 k-points, bands at 4 k-points): 30 s on 16 vCPUs (AMD EPYC).", "Our DFT code, r²SCAN single point with band energies (6 atoms, 144 k-points, bands at 4 k-points): 6 s on 4 vCPUs (AMD EPYC).", "Our DFT code, r²SCAN DFPT Γ-point phonons, permittivity and Born charges with their ground state (6 atoms, 128 k-points, 432-point k-mesh for the density and further k-points of its own for the field's response): 29 s on 16 vCPUs (AMD EPYC).", "pydefect, finite-size charge corrections, 11 runs: 2 to 3 s each on 4 vCPUs (AMD EPYC), summing to 25 s.", "Its runs, timed or not, include those on the perfect crystal, and any on an element, but not those behind its hull of competing phases."]}}